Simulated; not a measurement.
{"formula": "W3Co3N", "space_group": "Fd-3m", "property": "Bader charges", "method": {"name": "r²SCAN, with Bader's analysis of the density", "program": "our DFT code", "known_error": "In our tests on over 100 crystals, our DFT code's and VASP's mean charges of an element differed by 0.01 e in the median, and by about 0.3 e at most, in perchlorates, where our DFT code's match a calculation with all the electrons."}, "notes": ["Sites are numbered by element in the order of the structure's list, and are given only where an element's atoms differ by 0.05 e or more.", "A Bader charge is not an oxidation state: in a salt it's usually smaller, and in an alloy it also counts how the atoms share the space.", "Our own script averages the atoms' charges, and gives any maximum of the density on a bond between two like atoms of a non-metal or metalloid to those atoms.", "Electrons between the atoms, as in an electride, count as an atom's unless the density has a maximum there.", "The values leave out spin–orbit coupling.", "The remaining notes are on the crystal's structure and ground state.", "r²SCAN can give a metal moments that are too large, or that the real one lacks, and can choose the wrong order.", "r²SCAN puts the magnetic metals Cr, Fe and Co too low in energy beside many of their compounds, so this crystal's energy above the hull may be too high."], "structure": {"origin_choice": 2, "cell": {"a": 10.999}, "sites": [["W", "48f", 0.425, 0.125, 0.125], ["Co", "16c", 0, 0, 0], ["Co", "32e", 0.2054, 0.2054, 0.2054], ["N", "16d", 0.5, 0.5, 0.5]], "relaxed_in": "r²SCAN", "starting_structure": "a calculated one from the Materials Project"}, "values": {"mean_charges_e": {"W": 0.77, "Co": -0.21, "N": -1.68}, "charges_of_unlike_sites_e": {"Co1": -0.1, "Co2": -0.26}, "mean_basin_volumes_Å3": {"W": 14.2, "Co": 10.7, "N": 8.6}}, "ground_state": {"method": "r²SCAN", "program": "our DFT code", "energy_above_hull_meV_per_atom": 81, "magnetic_order": "ferromagnetic"}, "run_times": {"this_property": ["Our DFT code, r²SCAN single point with Bader charges (28 atoms, 7×7×7 k-mesh, spin-polarised): 71 s on 16 vCPUs (AMD EPYC)."]}}